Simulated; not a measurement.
{"formula": "Zr6Co2N", "space_group": "P2_1/c", "property": "relaxed structure and formation energy", "method": {"name": "r²SCAN", "program": "dft", "known_error": "On alloys and other crystals with few anions or none in our tests, it missed measured formation enthalpies by 0.05 eV per atom and volumes by 1.5% on average. Its competing phases and elements may have used any of our builds. Put on one zero, their energies agreed within 0.13 meV per atom in nine of ten, but about one magnetic run in fifty ended in another state."}, "notes": ["A learned potential took the relaxation's first steps, and DFT finished it. No distortion of lower symmetry was looked for, except any that an order of spins or orbitals brings, so the crystal may be unstable against one.", "The hull is built from a list of measured and predicted phases of these elements, in the same method. Most of those were relaxed by a learned potential and then loosely by DFT, which in a few left the potential's cell as it was.", "In our tests the cohesive energies of 22 transition metals missed by 0.4 eV per atom on average, and a compound carries its elements' errors in proportion.", "The states at the Fermi level are averaged over about 0.1 eV.", "A label such as Zr1 counts that element's sites, in the structure's order.", "Our list of phases has no other structure of this formula, so none was compared."], "structure": {"cell": {"a": 5.805, "b": 6.263, "c": 10.528, "beta": 121.9}, "sites": [["Zr", "4e", 0.1014, 0.0318, 0.2414], ["Zr", "4e", 0.2419, 0.685, 0.0624], ["Zr", "4e", 0.3784, 0.1822, 0.0659], ["Co", "4e", 0.3146, 0.1026, 0.7559], ["N", "2a", 0, 0, 0]], "relaxed_in": "r²SCAN", "before_relaxation": {"source": "a calculated one from the Alexandria database", "space_group": "P2_1/c", "cell": {"a": 5.816, "b": 6.317, "c": 10.553, "beta": 121.83}, "sites": [["Zr", "4e", 0.1025, 0.0314, 0.2416], ["Zr", "4e", 0.2383, 0.6849, 0.0615], ["Zr", "4e", 0.3804, 0.1817, 0.0646], ["Co", "4e", 0.3154, 0.1044, 0.7554], ["N", "2a", 0, 0, 0]]}}, "values": {"formation_energy_eV_per_atom": -0.567, "energy_above_hull_meV_per_atom": 39, "cohesive_energy_eV_per_atom": 5.94, "band_gap_eV": 0.0, "states_at_fermi_level_per_eV_per_atom": 0.75, "unenhanced_sommerfeld_coefficient_mJ_per_K2_per_mol_of_atoms": 1.76, "density_g_per_cm3": 6.94, "volume_Å3_per_atom": 18.06, "magnetic_order": "none", "dimensions_of_bonding": 3, "is_polar": false, "nearest_neighbours_Å": {"Zr–N": 2.24, "Zr–Co": 2.52}, "neighbours": {"Zr1": "1 N at 2.29 Å, 2 Co at 2.57 Å and 12 Zr at 3.17 to 3.70 Å [1 more Co at 3.48 Å]", "Zr2": "1 N at 2.31 Å, 3 Co (1 at 2.58, 1 at 2.62 and 1 at 3.24 Å) and 11 Zr at 3.21 to 3.68 Å", "Zr3": "1 N at 2.24 Å, 3 Co (1 at 2.52, 1 at 2.60 and 1 at 3.12 Å) and 11 Zr at 3.17 to 3.70 Å", "Co": "8 Zr (6 at 2.52 to 2.62 and 2 at 3.12 to 3.24 Å)", "N": "6 Zr (2 at 2.24, 2 at 2.29 and 2 at 2.31 Å) [NZr₆ octahedron]"}, "shortest_distances_of_other_pairs_Å": {"Co–Co": 3.84}, "lowest_mixture_of_other_formulas": [{"formula": "Zr3CoN", "space_group": "Cmcm", "share_of_atoms": 0.556, "formation_energy_eV_per_atom": -0.963, "structure_is_from": "Alexandria"}, {"formula": "ZrCo", "space_group": "Pm-3m", "share_of_atoms": 0.222, "formation_energy_eV_per_atom": -0.318, "structure_is_from": "the Materials Project"}, {"formula": "Zr", "share_of_atoms": 0.222}], "energy_above_that_mixture_meV_per_atom": 39}, "notes_on_the_results": {"notes": ["The formation energy is relative to ω-Zr (lower in r²SCAN than its usual form), ferromagnetic fcc Co (lower in r²SCAN than its usual form) and N₂ molecules.", "The relaxed crystal is itself among the listed phases, one from Alexandria.", "No lower state came from starting with parallel or opposed spins."]}, "run_times": {"relaxation_and_ground_state": ["The learned potential PET-OMat, first guess at the structure, which DFT may not use (18 atoms): 7 s on 4 vCPUs (Intel Xeon).", "r²SCAN single point, 2 runs (18 atoms): 47 s (36 k-points, spin-polarised) and 49 s (294 k-points) on 4 vCPUs (Intel Xeon 6975P-C).", "r²SCAN relaxation (18 atoms, 120 k-points, 6 steps): 22 s on 16 vCPUs (AMD EPYC).", "r²SCAN single point, 10 runs (light settings): from 11 s (18 atoms, 160 k-points) to 63 s (36 atoms, 80 k-points, spin-polarised) on 16 vCPUs, summing to 6.0 min.", "r²SCAN single point with band energies (18 atoms, 140 k-points, bands at 217 k-points): 66 s on 4 vCPUs (AMD EPYC 9R45).", "Together these used 1.9 vCPU-hours."]}}